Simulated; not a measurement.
{"formula": "Co3Ni", "space_group": "Pm-3m", "property": "electric field gradients and quadrupole couplings", "method": {"name": "r²SCAN", "program": "dft", "known_error": "In our tests on 74 crystals, none a known magnet or with a U, 83 quadrupole couplings lay typically 10% from the measured ones, but small ones can be far off, and in four salts with nearly degenerate d orbitals Fe's Mössbauer splittings were mostly 1.6 to 3 times too large."}, "notes": ["The gradients are for atoms at rest. Vzz is the tensor's principal value of largest size. A coupling is the size of eQVzz/h, for the isotope's tabulated quadrupole moment Q (Stone, IAEA, INDC(NDS)-0833, 2021).", "The gradients are those of the magnetic state, whose order, uneven filling of the orbitals or slight distortion can give a site a gradient or an asymmetry that the structure's symmetry forbids. Where it makes a site's atoms differ, the largest is given. An NQR line leaves out the hyperfine field of that order, which would split it.", "The remaining notes are on the crystal's structure and ground state.", "r²SCAN puts the magnetic metals Cr, Fe and Co too low in energy beside many of their compounds, so one that has been made can seem unstable, most of all where that element is among its competing phases.", "r²SCAN can give a metal moments that are too large, or that the real one lacks, and can choose the wrong order."], "caution": "Some of these results are doubtful; see the notes after them.", "values": {"sites": {"Co": {"Vzz_1e21_V_per_m2": 0.68, "asymmetry": 0.0, "Vzz_axis": "along ⟨100⟩", "isotope": "59Co", "quadrupole_coupling_size_MHz": 6.86, "highest_NQR_line_MHz": 1.47}, "Ni": {"Vzz_1e21_V_per_m2": 0.0}}}, "structure": {"cell": {"a": 3.498}, "sites": [["Co", "3c", 0, 0.5, 0.5], ["Ni", "1a", 0, 0, 0]], "relaxed_in": "r²SCAN", "starting_structure": "a calculated one from the Materials Project"}, "ground_state": {"method": "r²SCAN", "program": "dft", "energy_above_hull_meV_per_atom": 14, "magnetic_order": "ferromagnetic"}, "notes_on_the_results": {"notes": ["At Co, a coarser mesh of k-points changes the gradient by 6%.", "Among the atoms of Co, Vzz lies along 3 different directions.", "By Löwdin's projections, Co's d orbitals hold 7.74 electrons, and dxy + dx²−y² − (dxz + dyz)/2 − dz² is +0.03, with z along the axis of Vzz. These counts move charge from anions to cations, so they compare only between sites with like neighbours, and to about 0.03 electron. A positive imbalance makes Vzz more positive, but uneven p orbitals, which aren't counted, often outweigh it.", "The remaining notes are on the crystal's structure and ground state.", "The crystal lies 14 meV per atom above another structure of this formula, one from the Materials Project in space group P6_3/mmc."]}, "run_times": {"this_property": ["r²SCAN single point with electric field gradients (4 atoms, 24,334 k-points, spin-polarised): 41 s on 16 vCPUs (AMD EPYC).", "r²SCAN single point with electric field gradients (4 atoms, 9,826 k-points, spin-polarised): 63 s on 4 vCPUs (AMD EPYC).", "r²SCAN single point (4 atoms, 5,324 k-points, spin-polarised): 47 s on 4 vCPUs (AMD EPYC).", "Together these used 18 vCPU-minutes."]}}